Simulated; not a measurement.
{"formula": "KNa2CrBr6", "space_group": "R3", "property": "effective masses", "method": {"name": "r²SCAN+U+rVV10 without spin–orbit coupling or phonons, as the bare bands' conductivity masses, averaged over each edge's carriers at 300 K", "program": "The DFT code and BoltzTraP2 26.3.1"}, "notes": ["A carrier's mass is the harmonic mean over directions.", "The distance to the next band is the least at one k-point, among the states within 0.1 eV of the edge.", "A density-of-states mass is that of one band with both spins which would hold as many carriers.", "The moments are held in their order, which a real crystal may have lost at 300 K. Another order, even of nearly the same energy, can halve or double a heavy mass.", "These masses can depend strongly on the U, and with the same U two codes differed by a quarter in one of our tests. Real carriers in such a crystal may hop as small polarons, which are left out.", "Coordinates of k are in the reciprocal axes of the conventional cell.", "The remaining notes are on the crystal's structure and ground state.", "In our tests on five chlorides and bromides, the gap in r²SCAN with a U was up to 1.5 eV too narrow.", "r²SCAN+U+rVV10 can choose the wrong magnetic order, or give one to a crystal that really has none."], "caution": "Some of these results are doubtful; see the notes after them.", "structure": {"cell": {"a": 7.216, "c": 19.573}, "sites": [["K", "3a", 0, 0, 0], ["Na", "3a", 0, 0, 0.1884], ["Na", "3a", 0, 0, 0.7061], ["Cr", "3a", 0, 0, 0.5139], ["Br", "9b", 0.0447, 0.3722, 0.1072], ["Br", "9b", 0.0665, 0.6906, 0.2582]], "relaxed_in": "r²SCAN+U+rVV10 (U = 1 eV on Cr)", "starting_structure": "a calculated one from the Alexandria database"}, "values": {"electron_mass_mₑ": 12, "electron_masses_by_direction_mₑ": {"in the ab plane": 12, "along c": 12}, "electron_density_of_states_mass_mₑ": 10, "effective_density_of_conduction_states_at_300_K_per_cm3": 8.1e+20, "conduction_bottom_at": "zone-boundary point k = (0, 0.5, 1)", "distance_to_the_next_conduction_band_of_its_spin_eV": 0.01, "distance_to_the_conduction_bottom_of_the_other_spin_eV": 1.55, "hole_mass_mₑ": 11, "hole_masses_by_direction_mₑ": {"in the ab plane": 12, "along c": 8.2}, "hole_density_of_states_mass_mₑ": 13, "effective_density_of_valence_states_at_300_K_per_cm3": 1.2e+21, "valence_top_at": "near k = (0.18, 0.32, 0.75)", "distance_to_the_next_valence_band_of_its_spin_eV": 0.0, "distance_to_the_valence_top_of_the_other_spin_eV": 0.05}, "ground_state": {"method": "r²SCAN+U+rVV10", "program": "dft", "energy_above_hull_meV_per_atom": 54, "magnetic_order": "ferromagnetic"}, "notes_on_the_results": {"notes": ["The valence band comes within 0.02 eV of its top at the zone-boundary point k = (0, 0.5, 1) too.", "The remaining notes are on the crystal's structure and ground state.", "The spins lie 7.2 Å or more apart and hardly couple, so they would be paramagnetic at all but the lowest temperatures."], "on_the_method": {"known_error": "We have no test on magnets or on bands as narrow as its electrons' and holes', whose masses depend strongly on the functional and the U, and whose real carriers often hop as small polarons."}}, "run_times": {"this_property": ["r²SCAN+U+rVV10 single point with band energies, 6 runs (10 atoms, 200 k-points, spin-polarised): from 12 s (bands at 1 k-point) to 1.7 min (bands at 320 k-points) on 16 vCPUs (Intel Xeon), summing to 5.0 min.", "BoltzTraP2, band interpolation and Boltzmann transport (10 atoms, 14 bands, 395 irreducible k-points): 6 s on 4 vCPUs (AMD EPYC).", "Together these used 81 vCPU-minutes."]}}